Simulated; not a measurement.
{"formula": "MgGa4Al", "space_group": "P-6m2", "property": "plasma frequency and Fermi velocity", "method": {"name": "r²SCAN", "program": "The DFT code and BoltzTraP2 26.3.1", "known_error": "In our tests on 28 metals, its plasma frequencies missed the measured ones by 13% in the median and were mostly too high, most of all in the magnets Fe and FeSn, at 1.7 and 2.6 times the measured."}, "notes": ["BoltzTraP2 interpolated the bands from 384 irreducible k-points. The sums over the Fermi surface are at 300 K, without spin–orbit coupling. The plasma frequency is Drude's, unscreened. All electrons are taken to have one mean free path λ, which isn't calculated. Correlations that make electrons heavier are left out."], "values": {"plasma_frequency_eV": 6.48, "rms_fermi_velocity_1e5_m_per_s": 9.75, "resistivity_times_mean_free_path_1e-16_ohm_m2": 12.1, "lowest_plasma_frequency_eV": 5.6, "highest_plasma_frequency_eV": 6.88, "resistivity_times_mean_free_path_along_best_axis_1e-16_ohm_m2": 10.9, "resistivity_times_mean_free_path_along_worst_axis_1e-16_ohm_m2": 15.5}, "structure": {"cell": {"a": 4.296, "c": 6.859}, "sites": [["Mg", "1a", 0, 0, 0], ["Ga", "2h", "1/3", "2/3", 0.1977], ["Ga", "2i", "2/3", "1/3", 0.3084], ["Al", "1b", 0, 0, 0.5]], "relaxed_in": "r²SCAN", "starting_structure": "a calculated one from the Open Quantum Materials Database"}, "ground_state": {"method": "r²SCAN", "program": "dft", "energy_above_hull_meV_per_atom": 87, "magnetic_order": "none"}, "notes_on_the_results": {"notes": ["The plasma frequency is 6.88 eV in the ab plane and 5.60 along c, with a root mean square of 6.48. On their own k-mesh, these sums have 0.31 states per eV and atom at the Fermi level.", "The resistivity times λ is 10.9 × 10⁻¹⁶ Ω m² in the ab plane and 15.5 along c, with a harmonic mean of 12.1."]}, "run_times": {"this_property": ["r²SCAN single point with band energies, 4 runs (6 atoms, 486 k-points): from 21 s (bands at 162 k-points) to 55 s (bands at 320 k-points) on 4 vCPUs (Intel Xeon), summing to 2.6 min.", "r²SCAN single point with band energies (6 atoms, 486 k-points, bands at 384 k-points): 11 s on 16 vCPUs (Intel Xeon).", "BoltzTraP2, band interpolation and Boltzmann transport, 3 runs (6 atoms, 6 bands): from 14 s (64 irreducible k-points) to 17 s (162 irreducible k-points) on 4 vCPUs (Intel Xeon), summing to 47 s.", "Together these used 16 vCPU-minutes."]}}